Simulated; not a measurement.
{"material": "amorphous SiO₂/largely crystalline HfO₂ with an oxide layer of 50% Ba and 50% Te", "family": "dipole layers between amorphous silica and largely crystalline hafnia", "design": {"dopant": "Te", "codopant": "Ba", "share": 50}, "added_cations_1e14_per_cm2": {"Ba": 3.63, "Te": 3.63}, "method": "Learned potentials made this structure. NEP89 quenched the two films, and PET-MAD relaxed them, and then, with every mass set to 25 u, melted the middle of the stack at 5000 K, held it at 3200 K for 4.5 ps, cooled it to 1400 K in 9 ps and then to 100 K, and relaxed it. r²SCAN at 500 eV (PAW, Γ point, dipole correction) then relaxed it for up to 12 steps, towards 0.12 eV/Å. Atoms tagged 0 stayed where the potentials put them, and those tagged 2 moved as one body. The undoped stacks' and crystalline oxides' values were calculated beforehand in the DFT code, with the same PAW files. A threshold shift is the vacuum step of a blank, which is the same stack with a layer of HfO₂, less this stack's.", "check_against_measurements": "This method missed its check: for six elements, differences between mean shifts were 0.32 V off, where 0.25 was allowed and predicting no change gives 0.44. That supports a large change's direction, and not its size. The other quantities are unchecked. No measured shift was compared for Ba. No measured shift was compared for Te.", "limits": "There is no silicon channel, gate metal or fixed charge, and the layer was put at the interface by hand. The potentials have no explicit long-range electrostatics. PET-MAD's energies favour large dipoles more than r²SCAN's do, so it probably exaggerates differences between layers. The slab's free faces can set its gap. The melt's height is fixed by an assumed volume for each oxide, which the added thickness mostly repeats.", "note": "This is one small glass. Its step scatters from glass to glass by 0.6 to 1.2 V, depending on the layer, so only the mean of many is a prediction. A state's shares are as the DFT code divides it among the atoms, and another division would give other shares.", "zero_of_the_shifts": "The blank only adds HfO₂ to HfO₂, which should shift nothing, yet its vacuum step lies 0.26 ± 0.05 V from that of the stack with no layer, for an unknown cause. So the zero of these shifts is unsure by about that much, and those from the blank were mostly more negative than the measured ones.", "threshold_shift_of_all_cells_V": {"mean": -1.042, "standard_error": 0.08, "cells": 127, "mean_from_the_stack_with_no_layer": -0.766}, "r2SCAN": {"vacuum_step_hafnia_less_silica_eV": -0.63, "slab_gap_eV": 3.119, "highest_filled_state_shares": {"O": 0.73, "Si": 0.01, "Hf": 0.03, "Te": 0.22, "Ba": 0.01}, "lowest_empty_state_shares": {"O": 0.43, "Si": 0.0, "Hf": 0.11, "Te": 0.46, "Ba": 0.0}, "threshold_shift_V": -1.755, "largest_force_left_eV_per_angstrom": 0.094, "dopants": {"Ba": {"effective_coordination_number": 4.44, "oxygen_bond_angstrom": 2.648, "share_of_its_oxygens_on_Si": 0.69, "share_of_its_oxygens_on_Hf": 0.19}, "Te": {"effective_coordination_number": 3.27, "oxygen_bond_angstrom": 1.927, "share_of_its_oxygens_on_Si": 0.27, "share_of_its_oxygens_on_Hf": 0.53}}, "Si_O_Si_bridges": 40, "oxygens_on_one_Si": 16, "O_O_bonds": 0}, "structure_from_the_learned_potentials": {"cell_angstrom": [10.5, 10.5, 30.0], "elements": "O Si Si Si O O O Si O O O Si Si O Si O Si Si Si O Si O O Si O O O Si Si O O O O O Si O O Si O O Si O O O O Si O O Si O O O O Si O Si O O O Si Si O O Si O O O O O O O O Hf O O Hf O O O O Hf O O Hf Hf O Hf O O O Hf O Hf O O O O O Hf O Hf O O O Hf O O Hf O O Hf Hf O O Hf O O O O Hf Hf O O O O Hf O Hf O O Hf O O O Hf O O O Hf O Hf O O Hf O O O O Te Ba O Te Ba O O Ba O O Te O O Te O Ba", "tags": "11100011111001000110111001011001110001011000001100101011000001110010000121212211121221122211111221212111221211112122221122111122221211222222112111111111111111111111", "positions_angstrom": [[5.854, 0.301, 13.406], [3.829, 3.291, 11.542], [6.434, 7.34, 9.257], [1.159, 3.825, 6.013], [6.919, 7.622, 6.029], [6.469, 1.469, 6.25], [10.443, 4.32, 10.011], [9.408, 3.572, 11.035], [1.354, 0.316, 10.762], [7.346, 0.409, 19.076], [4.515, 0.071, 11.058], [8.874, 3.632, 6.339], [10.361, 4.846, 8.514], [9.197, 8.71, 17.715], [3.841, 4.795, 5.817], [1.033, 4.197, 7.6], [7.846, 0.888, 6.928], [8.109, 1.188, 9.987], [4.103, 9.311, 10.134], [4.77, 3.497, 5.418], [7.558, 5.984, 11.908], [9.569, 0.56, 10.154], [1.776, 4.715, 16.76], [8.081, 8.376, 6.913], [1.217, 0.791, 8.25], [8.586, 4.662, 11.894], [1.856, 8.238, 7.431], [5.272, 9.424, 17.782], [0.424, 0.022, 9.462], [8.982, 2.022, 6.632], [10.392, 9.069, 8.882], [3.633, 4.622, 12.37], [5.459, 8.365, 10.014], [6.419, 5.765, 12.977], [2.26, 1.358, 7.147], [3.602, 4.779, 7.416], [3.718, 9.927, 8.64], [2.583, 8.86, 16.175], [2.317, 4.683, 5.225], [8.322, 2.793, 10.122], [5.645, 0.824, 11.936], [7.567, 8.204, 8.472], [1.594, 2.268, 5.998], [10.159, 4.002, 5.387], [4.715, 6.122, 5.495], [6.066, 3.047, 6.301], [2.5, 2.368, 11.741], [7.046, 0.737, 11.08], [0.318, 7.854, 7.906], [0.245, 6.421, 8.68], [2.942, 8.418, 10.696], [8.157, 9.908, 6.372], [7.247, 7.3, 16.049], [4.162, 3.597, 8.358], [2.087, 10.228, 15.358], [8.231, 3.373, 17.711], [7.372, 3.883, 5.777], [3.384, 2.216, 7.96], [7.768, 0.681, 8.513], [3.17, 9.232, 7.264], [5.41, 7.195, 6.505], [3.966, 3.821, 9.94], [7.068, 6.297, 10.339], [1.154, 1.482, 11.891], [5.585, 6.609, 8.02], [2.811, 0.039, 6.371], [5.167, 2.434, 11.94], [9.612, 7.793, 6.785], [8.996, 4.578, 7.661], [4.389, 8.449, 6.573], [5.712, 3.369, 7.873], [9.622, 3.345, 18.605], [4.287, 0.05, 24.347], [4.047, 9.318, 16.734], [5.759, 0.051, 22.962], [3.366, 10.303, 20.641], [2.994, 8.808, 24.719], [8.28, 7.049, 22.767], [4.759, 0.047, 18.921], [1.856, 8.823, 21.094], [3.26, 3.655, 20.676], [8.283, 3.55, 22.768], [7.867, 6.715, 19.022], [4.287, 3.551, 24.349], [6.871, 5.303, 23.253], [4.286, 8.434, 20.637], [0.698, 1.908, 19.337], [5.754, 7.052, 22.959], [0.188, 1.8, 24.77], [0.188, 8.802, 24.772], [5.803, 1.777, 19.525], [7.142, 5.443, 21.126], [8.451, 3.713, 20.663], [4.384, 1.693, 20.927], [9.728, 5.157, 20.775], [3.034, 0.052, 22.761], [5.435, 8.799, 24.775], [1.806, 3.741, 19.126], [9.539, 3.55, 24.35], [1.578, 1.811, 17.324], [1.621, 5.305, 23.248], [1.535, 8.579, 17.368], [1.952, 5.209, 21.208], [4.325, 3.115, 18.816], [1.624, 1.803, 23.246], [0.503, 7.054, 22.957], [1.859, 2.079, 21.041], [6.874, 1.801, 23.255], [9.858, 0.402, 18.763], [7.086, 8.474, 21.105], [8.357, 0.058, 17.255], [8.969, 7.02, 20.741], [5.759, 3.552, 22.962], [9.603, 9.04, 20.648], [1.623, 8.803, 23.245], [0.508, 0.052, 22.956], [0.186, 5.302, 24.772], [5.432, 5.302, 24.775], [2.588, 6.3, 18.686], [5.904, 7.103, 20.177], [9.537, 7.051, 24.349], [8.285, 0.045, 22.769], [4.414, 5.684, 20.546], [1.842, 0.123, 19.362], [8.023, 2.053, 16.811], [0.456, 9.094, 18.978], [3.032, 3.553, 22.765], [9.542, 0.049, 24.348], [8.246, 5.303, 24.723], [8.248, 1.803, 24.724], [3.014, 3.198, 17.244], [2.992, 5.307, 24.719], [7.159, 3.34, 18.998], [9.658, 1.945, 20.8], [6.873, 8.801, 23.252], [3.028, 7.06, 22.763], [0.507, 3.553, 22.957], [2.996, 1.804, 24.718], [4.284, 7.053, 24.348], [5.436, 1.801, 24.775], [2.754, 6.98, 20.631], [2.901, 7.734, 15.094], [8.246, 8.8, 24.725], [8.564, 0.254, 20.654], [0.358, 7.155, 19.662], [5.587, 7.992, 18.425], [10.387, 2.568, 11.85], [0.921, 0.704, 13.286], [0.952, 5.438, 18.4], [2.203, 5.448, 14.371], [8.472, 7.303, 12.335], [8.607, 6.761, 17.12], [6.188, 3.586, 14.427], [7.984, 4.688, 16.816], [10.023, 6.565, 14.829], [2.429, 6.147, 10.523], [9.824, 0.153, 15.725], [0.774, 6.578, 12.384], [10.103, 7.662, 13.337], [7.072, 1.844, 21.158], [3.976, 3.34, 15.61], [0.845, 1.12, 15.231], [6.493, 9.959, 16.826], [5.601, 8.438, 14.388]]}, "structure_after_r2SCAN": {"cell_angstrom": [10.5, 10.5, 30.0], "elements": "O Si Si Si O O O Si O O O Si Si O Si O Si Si Si O Si O O Si O O O Si Si O O O O O Si O O Si O O Si O O O O Si O O Si O O O O Si O Si O O O Si Si O O Si O O O O O O O O Hf O O Hf O O O O Hf O O Hf Hf O Hf O O O Hf O Hf O O O O O Hf O Hf O O O Hf O O Hf O O Hf Hf O O Hf O O O O Hf Hf O O O O Hf O Hf O O Hf O O O Hf O O O Hf O Hf O O Hf O O O O Te Ba O Te Ba O O Ba O O Te O O Te O Ba", "tags": "11100011111001000110111001011001110001011000001100101011000001110010000121212211121221122211111221212111221211112122221122111122221211222222112111111111111111111111", "positions_angstrom": [[5.921, 0.348, 13.393], [3.877, 3.334, 11.542], [6.43, 7.344, 9.255], [1.159, 3.825, 6.013], [6.919, 7.622, 6.029], [6.469, 1.469, 6.25], [10.47, 4.31, 9.999], [9.444, 3.572, 11.03], [1.39, 0.366, 10.728], [7.688, 0.437, 18.93], [4.548, 0.101, 11.041], [8.874, 3.632, 6.339], [10.361, 4.846, 8.514], [9.495, 8.769, 17.504], [3.841, 4.795, 5.817], [1.033, 4.197, 7.6], [7.846, 0.888, 6.928], [8.128, 1.189, 9.984], [4.098, 9.339, 10.144], [4.77, 3.497, 5.418], [7.648, 6.034, 11.863], [9.578, 0.543, 10.159], [2.039, 4.762, 16.639], [8.081, 8.376, 6.913], [1.217, 0.791, 8.25], [8.615, 4.663, 11.884], [1.856, 8.238, 7.431], [5.597, 9.469, 17.609], [0.435, 0.025, 9.461], [8.982, 2.022, 6.632], [10.392, 9.069, 8.882], [3.718, 4.71, 12.294], [5.429, 8.344, 10.015], [6.552, 5.894, 12.99], [2.26, 1.358, 7.147], [3.602, 4.779, 7.416], [3.718, 9.927, 8.64], [2.894, 8.937, 15.97], [2.317, 4.683, 5.225], [8.36, 2.79, 10.116], [5.672, 0.859, 11.932], [7.567, 8.204, 8.472], [1.594, 2.268, 5.998], [10.159, 4.002, 5.387], [4.715, 6.122, 5.495], [6.066, 3.047, 6.301], [2.538, 2.432, 11.751], [7.066, 0.746, 11.069], [0.318, 7.854, 7.906], [0.245, 6.421, 8.68], [2.911, 8.48, 10.705], [8.157, 9.908, 6.372], [7.53, 7.324, 15.934], [4.162, 3.597, 8.358], [2.436, 10.357, 15.236], [8.536, 3.429, 17.556], [7.372, 3.883, 5.777], [3.384, 2.216, 7.96], [7.768, 0.681, 8.513], [3.17, 9.232, 7.264], [5.41, 7.195, 6.505], [3.992, 3.816, 9.927], [7.076, 6.291, 10.313], [1.212, 1.514, 11.872], [5.585, 6.609, 8.02], [2.811, 0.039, 6.371], [5.208, 2.47, 11.923], [9.612, 7.793, 6.785], [8.996, 4.578, 7.661], [4.389, 8.449, 6.573], [5.712, 3.369, 7.873], [9.935, 3.328, 18.429], [4.718, 0.083, 24.181], [4.361, 9.309, 16.583], [6.191, 0.084, 22.796], [3.725, 10.36, 20.465], [3.426, 8.841, 24.553], [8.711, 7.082, 22.601], [5.095, 0.103, 18.74], [2.266, 8.849, 20.936], [3.646, 3.682, 20.51], [8.714, 3.583, 22.602], [8.243, 6.776, 18.847], [4.718, 3.584, 24.183], [7.303, 5.336, 23.087], [4.697, 8.497, 20.478], [1.063, 1.916, 19.188], [6.186, 7.085, 22.793], [0.619, 1.833, 24.604], [0.619, 8.835, 24.606], [6.172, 1.821, 19.365], [7.575, 5.492, 20.962], [8.843, 3.745, 20.492], [4.795, 1.731, 20.779], [10.137, 5.184, 20.545], [3.465, 0.085, 22.595], [5.866, 8.832, 24.609], [2.142, 3.757, 19.011], [9.97, 3.583, 24.184], [1.925, 1.874, 17.16], [2.052, 5.338, 23.082], [1.837, 8.597, 17.139], [2.371, 5.255, 21.043], [4.669, 3.154, 18.659], [2.056, 1.836, 23.08], [0.934, 7.087, 22.791], [2.287, 2.052, 20.871], [7.306, 1.834, 23.089], [10.193, 0.446, 18.59], [7.502, 8.514, 20.939], [8.661, 0.135, 17.105], [9.355, 7.062, 20.572], [6.19, 3.585, 22.796], [9.987, 9.085, 20.465], [2.055, 8.836, 23.079], [0.94, 0.086, 22.79], [0.617, 5.335, 24.606], [5.864, 5.335, 24.609], [2.912, 6.306, 18.546], [6.308, 7.165, 20.001], [9.968, 7.084, 24.183], [8.716, 0.078, 22.603], [4.832, 5.734, 20.347], [2.179, 0.132, 19.178], [8.213, 2.116, 16.672], [0.783, 9.133, 18.753], [3.463, 3.586, 22.599], [9.973, 0.082, 24.182], [8.677, 5.336, 24.557], [8.679, 1.836, 24.558], [3.342, 3.294, 17.097], [3.423, 5.34, 24.552], [7.489, 3.429, 18.864], [10.059, 1.971, 20.654], [7.304, 8.834, 23.086], [3.459, 7.094, 22.597], [0.938, 3.586, 22.791], [3.427, 1.837, 24.552], [4.715, 7.086, 24.182], [5.867, 1.834, 24.609], [3.189, 7.025, 20.467], [3.202, 7.855, 14.838], [8.677, 8.834, 24.559], [8.942, 0.29, 20.488], [0.691, 7.22, 19.456], [5.943, 8.05, 18.263], [10.419, 2.574, 11.851], [1.015, 0.707, 13.246], [1.264, 5.454, 18.316], [2.345, 5.58, 14.272], [8.613, 7.34, 12.159], [8.939, 6.834, 16.944], [6.504, 3.653, 14.378], [8.329, 4.735, 16.644], [10.266, 6.895, 14.609], [2.589, 6.177, 10.368], [10.162, 0.334, 15.654], [0.857, 6.502, 12.159], [10.314, 7.774, 12.997], [7.473, 1.888, 20.988], [4.264, 3.444, 15.46], [1.195, 1.242, 15.143], [6.804, 10.019, 16.654], [5.869, 8.428, 14.275]]}, "run_times": ["melt and quench of 2 cells with the learned potential PET-MAD, 64 runs (164 atoms): 2,436 to 5,922 s each on 4 vCPUs (AMD EPYC, Intel Xeon).", "r²SCAN relaxation, 127 runs (164 atoms): 134 to 1,048 s each on 16 vCPUs (AMD EPYC, Intel Xeon).", "HSE06 single point, 4 runs (164 atoms): 400 to 877 s each on 16 vCPUs (AMD EPYC, Intel Xeon)."]}